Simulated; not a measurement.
{"formula": "LiSrBO3", "space_group": "P2_1/c", "property": "the gap in a hybrid whose share of exact exchange follows the crystal's screening", "method": {"name": "a dielectric-dependent hybrid, starting from the crystal as relaxed in r²SCAN", "program": "dft", "run_in": "DD-r²SCANH with spin–orbit coupling", "in_general": "DD-r²SCANH is r²SCAN with a share 1/ε∞ of exact exchange at every range. Elements beyond Ni bring spin–orbit coupling, except beside some lanthanides. Zero-point motion, narrowing wide gaps by up to 1 eV, is omitted. Allowing for both, over 39 solids (Riemelmoser et al., 2026, Nat. Commun. 17, 8323) its mean error was 0.1 eV for gaps under 4.5 eV and 0.4 above. HSE06 rivals it only below 2 eV. The DFT code gives the permittivity and the levels, and our own scripts find the band edges among them.", "caveats": ["This hybrid has no fitted number, but its authors chose r²SCAN as its base by agreement with measured band gaps, and this crystal may have been among those compared."]}, "notes": ["The DFT code calculated the crystal as relaxed in r²SCAN, with no atom moved, in the dielectric-dependent hybrid DD-r²SCANH, which here is r²SCAN with 35.8% exact exchange at every range."], "structure": {"cell": {"a": 6.478, "b": 6.699, "c": 7.682, "beta": 122.64}, "sites": [["Li", "4e", 0.0915, 0.0918, 0.1937], ["Sr", "4e", 0.3347, 0.6238, 0.135], ["B", "4e", 0.2359, 0.135, 0.9256], ["O", "4e", 0.0582, 0.1123, 0.7168], ["O", "4e", 0.2574, 0.5098, 0.5621], ["O", "4e", 0.3851, 0.1997, 0.4924]], "relaxed_in": "r²SCAN", "starting_structure": "a measured one from the Crystallography Open Database"}, "values": {"band_gap_by_DD-r²SCANH_in_eV": 8.29, "excess_of_the_least_direct_gap_over_the_band_gap_by_DD-r²SCANH_in_eV": 0.26, "electronic_permittivity_by_r²SCAN": 2.8}, "notes_on_the_results": {"notes": ["That share is the inverse of the electronic permittivity, which by perturbation theory in r²SCAN is 2.80, the mean of the principal values 2.65, 2.82 and 2.92.", "Band gap in DD-r²SCANH, with spin–orbit coupling: 8.29 eV, indirect, from the zone-boundary point k = (0.5, 0, 0) to Γ. The least direct gap is 8.55 eV, at a point near k = (0.02, 0, 0.06). Without the coupling the band gap is the same. The change that the coupling makes was found on a coarser k-mesh. Here k is in the reciprocal axes of the conventional cell."]}, "run_times": {"this_calculation": ["r²SCAN DFPT permittivity and Born charges with their ground state (24 atoms, 36 k-points, further k-points of its own for the field's response): 25 s on 16 vCPUs (Intel Xeon).", "r²SCAN-based global hybrid single point with band energies, 2 runs (24 atoms): 88 s (20 k-points, bands at 7 k-points) and 1.7 min (3×3×3 k-mesh, bands at 8 k-points) on 16 vCPUs (Intel Xeon).", "r²SCAN+SOC single point with band energies (24 atoms, 3×3×3 k-mesh, with a search for the band edges over many further k-points): 16 s on 16 vCPUs (AMD EPYC).", "r²SCAN-based global hybrid+SOC single point with band energies (24 atoms, 20 k-points, bands at 2 k-points): 7.7 min on 16 vCPUs (AMD EPYC).", "Together these used 3.1 vCPU-hours."]}}